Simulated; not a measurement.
{"material": "an amorphous solid of 55.4% SiO₂, 44.6% CaO by moles", "nominal_atomic_percent": {"Ca": 17.46, "O": 60.85, "Si": 21.69}, "how_its_cells_were_made": "The learned potential PET-MAD-S 1.6 cooled 6 melts of about 101 atoms (starting temperature 3500 to 4000 K) at 78 to 87 K/ps, with its pressure corrected to DFT's, to 45% of their starting temperature, and then to 300 K in a few ps. VASP, in r²SCAN+rVV10 without spin, then relaxed each glass's atoms and volume at 0 K. Springs kept the hot anions from pairing. So fast a quench leaves more disorder than a real glass has, and the composition may really crystallise or unmix.", "cell": "Number 5 of 6. One cell's values scatter about the glass's.", "atoms_in_the_cell": {"Ca": 18, "O": 62, "Si": 22}, "structure": {"method": "A learned potential's quench, last relaxed in r²SCAN+rVV10 by our DFT code.", "cubic_cell_side_angstrom": 11.135, "positions_angstrom": {"Ca": [[5.59, 3.21, 0.82], [0.33, 4.97, 9.73], [0.78, 9.88, 1.85], [10.33, 5.48, 3.56], [4.08, 0.61, 5.5], [6.39, 5.64, 3.44], [5.85, 8.12, 6.17], [9.03, 10.64, 7.82], [8.79, 6.72, 8.7], [5.71, 9.8, 10.58], [4.54, 5.52, 9.37], [10.21, 0.91, 4.43], [2.78, 5.83, 4.31], [8.43, 4.85, 0.44], [7.99, 8.89, 2.44], [2.46, 2.59, 3.37], [2.82, 7.08, 1.03], [3.3, 1.17, 10.78]], "O": [[6.99, 2.86, 8.73], [7.9, 7.33, 6.71], [2.41, 8.01, 8.57], [3.52, 9.41, 4.56], [10.17, 6.45, 10.75], [0.79, 5.08, 5.29], [3.54, 2.89, 5.37], [9.86, 3.89, 2.0], [2.22, 5.52, 7.54], [9.62, 1.97, 8.38], [8.26, 1.12, 2.37], [0.39, 1.93, 2.81], [0.63, 7.5, 1.57], [0.5, 3.67, 7.67], [8.68, 8.91, 9.37], [9.87, 7.64, 4.82], [6.8, 10.73, 8.79], [6.84, 6.14, 9.93], [4.66, 7.31, 10.84], [5.13, 0.63, 0.99], [0.89, 9.3, 4.81], [8.12, 10.83, 0.26], [9.69, 10.13, 5.83], [5.31, 9.78, 2.74], [8.29, 2.19, 4.58], [6.18, 5.58, 1.17], [9.15, 4.36, 9.4], [2.64, 10.01, 6.85], [4.79, 5.22, 5.08], [9.18, 6.84, 2.0], [2.43, 7.52, 5.95], [6.91, 8.22, 0.62], [0.81, 3.39, 0.52], [10.12, 10.93, 9.9], [1.34, 0.13, 0.11], [6.12, 2.97, 5.6], [7.61, 2.47, 0.17], [5.04, 1.37, 7.72], [3.31, 2.93, 1.19], [0.11, 1.37, 6.35], [3.56, 0.67, 3.24], [6.68, 3.39, 2.78], [0.9, 1.51, 9.02], [8.46, 3.59, 6.84], [8.38, 5.52, 4.65], [10.82, 6.09, 7.69], [9.93, 8.98, 0.63], [1.04, 10.08, 8.88], [2.13, 4.87, 2.38], [5.6, 10.35, 6.39], [10.07, 9.88, 3.29], [2.89, 9.21, 1.91], [7.19, 7.79, 4.28], [2.53, 5.15, 10.84], [10.06, 1.59, 0.62], [7.48, 1.04, 6.74], [4.5, 6.91, 7.54], [4.16, 7.27, 3.12], [4.85, 3.98, 7.52], [3.68, 10.33, 9.39], [4.61, 2.98, 9.87], [6.05, 0.96, 3.6]], "Si": [[7.59, 2.51, 6.01], [10.29, 7.35, 0.94], [5.39, 2.77, 8.5], [4.75, 3.83, 5.86], [2.93, 6.98, 7.43], [9.14, 9.79, 10.59], [0.57, 0.14, 9.87], [8.47, 1.27, 0.74], [10.83, 2.7, 1.56], [6.18, 6.86, 0.12], [3.97, 8.86, 3.03], [10.35, 9.19, 4.73], [4.96, 0.27, 2.55], [2.25, 4.13, 0.93], [8.34, 7.03, 5.19], [0.68, 5.14, 6.89], [2.29, 9.09, 5.56], [8.56, 3.24, 8.46], [2.55, 9.65, 8.51], [0.03, 2.11, 7.73], [7.26, 2.02, 3.29], [6.21, 0.21, 7.47]]}}, "density": {"method": "The volume that VASP's r²SCAN+rVV10 gave after the learned potential's quench.", "known_error": "It was 4% from the measured density (root mean square) in 45 oxide glasses and dense films.", "g_per_cm3": 2.8}, "thermal_conductivity": {"method": "Calculated by the harmonic theory of Allen and Feldman, in r²SCAN+rVV10 without spin, by our plane-wave PAW DFT code. That relaxed the cell's atoms again at its volume, to 0.003 eV/Å, and found its force constants by perturbation theory, at 500 eV and Γ. They were interpolated to 4×4×4 wavevectors, with the long-ranged forces of the Born charges. A mode's diffusivity sums its couplings to the others by the heat flux, and we gave that sum's delta function a Gaussian's standard deviation of 1.2 meV, which is four spacings of the lower half of the modes. The modes have Bose–Einstein statistics, and the structure is frozen at every temperature. Anharmonicity, the long free paths of sound waves, any electrons' heat and a film's interfaces are left out.", "known_error": "It usually reads low, and it failed its check on films. For about 55 bulk oxide glasses at room temperature, it gave a median 0.8 of the measured value, and 0.65 to 1.1 for eight in ten. About a quarter of those were measured as diffusivities, which we multiplied by our own heat capacities. For 19 oxide and nitride films the median was 0.8 too, but that range was 0.5 to 1.6, and it predicted the changes between one laboratory's films no better than assuming none. In–Zn and In–Ga–Zn oxides read 0.45 to 0.75, and no oxide of Hf or Zr could be checked. Other temperatures are nearly unchecked, and the cold values can be much lower still, as Si₃N₄'s was at 100 K.", "at_300_k_w_per_m_k": 0.841, "along_x_y_and_z_at_300_k_w_per_m_k": [0.806, 0.854, 0.862], "by_temperature_w_per_m_k": {"100 K": 0.469, "150 K": 0.626, "200 K": 0.726, "250 K": 0.793, "300 K": 0.841, "400 K": 0.905, "500 K": 0.944, "600 K": 0.97}}, "dielectric_response": {"method": "Perturbation theory in r²SCAN+rVV10 by our DFT code, on a shifted 2×2×2 mesh, with the ions' part from the harmonic modes at Γ. One soft mode can dominate that part in a cell.", "known_error": "These weren't themselves checked against measurements. In 356 oxide cells both constants were a median 2% above those of a method in VASP, whose static constant erred by about 25% against measured oxides. That one was 1.6 to 1.8 times too high for five of nine films with much La or Zr, and only 0.4 to 0.6 of the four highest measured constants, those of Nb₂O₅, SrTa₂O₆, LaLuO₃ and a bismuth borate.", "electronic_dielectric_constant": 2.66, "static_dielectric_constant": 9.21, "mean_born_charges_e": {"Ca": 2.36, "O": -1.77, "Si": 3.06}}, "run_times": ["r²SCAN+rVV10 relaxation, perturbation theory with a field and Allen–Feldman sums in our DFT code (102 atoms): 669 s on 16 vCPUs (AMD EPYC)."]}